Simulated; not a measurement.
{"formula": "BiMg2ScO6", "space_group": "R3", "property": "band gap under pressure", "method": {"name": "r²SCAN, from cells of slightly less and more volume with the shape and atoms relaxed, at 0 K", "program": "dft", "known_error": "In our tests of r²SCAN on nine mostly stiff crystals without moments, the gap's dE/d ln V was on average 1.0 eV from the measured one and its dE/dP 7 meV per GPa, though a soft crystal's error per GPa can be many times that."}, "notes": ["The slopes leave out spin–orbit coupling, which can change them.", "The remaining notes are on the crystal's structure and ground state.", "The gap in r²SCAN is typically 20 to 30% too narrow, by our tests."], "values": {"gap_slope_with_pressure_meV_per_GPa": 28.6, "gap_slope_with_log_volume_eV": -4.36, "least_direct_gap_slope_with_log_volume_eV": -4.49, "hydrostatic_bulk_modulus_GPa": 152}, "structure": {"cell": {"a": 5.294, "c": 14.24}, "sites": [["Bi", "3a", 0, 0, 0], ["Mg", "3a", 0, 0, 0.2075], ["Mg", "3a", 0, 0, 0.7069], ["Sc", "3a", 0, 0, 0.4955], ["O", "9b", 0.034, 0.6692, 0.7683], ["O", "9b", 0.0336, 0.3659, 0.2687]], "relaxed_in": "r²SCAN", "starting_structure": "a calculated one from the Alexandria database"}, "ground_state": {"method": "r²SCAN", "program": "dft", "energy_above_hull_meV_per_atom": 5, "band_gap_eV": 2.58, "band_gap_with_spin_orbit_eV": 2.6, "magnetic_order": "none"}, "notes_on_the_results": {"notes": ["With 2% less and more volume (steps of 0.02 in ln V), and the shape and atoms relaxed, the pressure changes by +3.16 and −2.93 GPa, which is a bulk modulus of 152 GPa. Each 1% of volume changes a by 0.30% and c by 0.40%.", "The r²SCAN gap changes by +85 meV when squeezed and by −90 meV when stretched, so dE/d ln V is −4.36 eV and dE/dP is 28.6 meV per GPa.", "The least direct gap changes by +87 meV when squeezed and by −92 meV when stretched, so its dE/d ln V is −4.49 eV and its dE/dP is 29.4 meV per GPa."]}, "run_times": {"this_property": ["r²SCAN relaxation in a fixed cell, 5 runs (10 atoms, 7×7×7 k-mesh): from 9 s (1 step) to 14 s (5 steps) on 16 vCPUs (AMD EPYC), summing to 59 s.", "r²SCAN single point with band energies, 3 runs (10 atoms, 98 k-points, bands at 52 k-points): 11 to 12 s each on 4 vCPUs (AMD EPYC), summing to 34 s.", "Together these used 18 vCPU-minutes."]}}